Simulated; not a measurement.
{"formula": "NaInAl2Br8", "space_group": "P-3m1", "property": "refractive index and optical absorption", "method": {"name": "r²SCAN+rVV10 by independent particles, moved to HSE06's gap, without excitons, local fields, phonons or spin–orbit coupling", "program": "dft", "known_error": "In our tests on 54 crystals with direct gaps over 1.2 eV, it missed the refractive index measured below the gap by 3% on average, while Abbe numbers were about a quarter too high, and absorption near the edge was often only half the measured."}, "notes": ["The onsets rest on HSE06's gap, which is too narrow in such halides, and leave out excitons, which lower a real edge and so take back part of that error. In our tests on five, that gap lay from 1.5 eV under the measured edge of absorption to 0.3 above it.", "The remaining notes are on the crystal's structure and ground state.", "The gap of a halide in r²SCAN+rVV10 is typically 25 to 35% too narrow, by our tests."], "structure": {"cell": {"a": 7.475, "c": 9.15}, "sites": [["Na", "1a", 0, 0, 0], ["In", "1b", 0, 0, 0.5], ["Al", "2d", "1/3", "2/3", 0.3079], ["Br", "2d", "1/3", "2/3", 0.5564], ["Br", "6i", 0.1663, 0.8337, 0.2176]], "relaxed_in": "r²SCAN+rVV10", "starting_structure": "a calculated one from the Alexandria database"}, "values": {"refractive_index_at_long_wavelengths": 1.75, "electronic_permittivity": 3.05, "refractive_index_at_589_nm": 1.79, "refractive_index_at_589_nm_by_polarisation": {"across c": 1.78, "along c": 1.81}, "birefringence_at_long_wavelengths": 0.03, "birefringence_at_589_nm": 0.032, "abbe_number": 24, "onset_of_direct_absorption_at_1_per_μm_eV": 4.69, "onset_above_band_gap_eV": 0.44, "onset_of_direct_absorption_at_10_per_μm_eV": 4.83, "direct_absorption_at_589_nm_per_μm": 0, "efficiency_of_an_ideal_solar_cell_0.5_μm_thick_by_direct_absorption_percent": 0.0}, "ground_state": {"method": "r²SCAN+rVV10", "program": "dft", "energy_above_hull_meV_per_atom": 63, "magnetic_order": "none"}, "notes_on_the_results": {"notes": ["Every transition is moved up by 0.40 eV, which makes the least direct gap 4.67 eV, as in HSE06. The band gap in HSE06 is 4.25 eV, and without phonons nothing is absorbed between the two.", "The transition across r²SCAN+rVV10's least direct gap, at A, is allowed: its Kane energy 2|p|²/m is 1.42 eV, as a mean over polarisations (0.00 across c and 4.3 along c).", "Some polarisation reaches 1 per μm at 4.67 eV, and at 4.77 eV all of them do, a spread of 0.10 eV. By axis, it is first reached at 4.77 eV across c and 4.67 eV along c.", "Up to 12 eV, the mean ε₂, smoothed by 0.1 eV, has 5 peaks, of which the lowest in energy and the most prominent are 2.0 at 5.0 eV, 2.9 at 6.7 eV, 4.3 at 8.5 eV and 4.2 at 10.4 eV."]}, "run_times": {"this_property": ["HSE06 single point with band energies (12 atoms, 18 k-points, bands at 2 k-points): 10 s on 16 vCPUs (AMD EPYC).", "r²SCAN+rVV10 single point with independent-particle optics (12 atoms, 36 k-points, 117 bands, k·p interpolation between the k-points): 99 s on 4 vCPUs (Intel Xeon).", "r²SCAN+rVV10 single point with independent-particle optics (12 atoms, 36 k-points, 1 k-point for the optics, 35 empty bands): 55 s on 4 vCPUs (Intel Xeon).", "Together these used 13 vCPU-minutes."]}}